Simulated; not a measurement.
{"formula": "Dy2O3", "space_group": "Ia-3", "property": "point defect", "of": {"defect": "interstitial Al"}, "method": {"name": "HSE06 supercell at one k-point, with the atoms relaxed from where r²SCAN left them after a search in PBEsol, and corrected for its size, with r²SCAN's changes of energy in a larger supercell of 160 atoms", "program": "VASP 6.6.1, with our DFT code for the band gap and the permittivities, and pydefect 0.10.1 for the correction", "known_error": "This sort of defect wasn't checked systematically, but donors' levels deeper than 0.1 eV were 0.3 eV from measured ones on average, and anion vacancies' 0.5 eV; those tests had no larger supercell and no relaxation in the hybrid. This method failed a later check on impurities of many sorts, though it would have passed without the cases in Ge. It missed 11 of 52 measured levels, and we allowed at most a fifth. With each missed one put at a band edge, it was off by 17% of the gap on average, and a guess of mid-gap by 24%. That leaves out 54 more, which it hadn't settled or hadn't been run for. Of the 33 in hosts other than Ge it missed 2, and was off by 9%, against that guess's 24%."}, "notes": ["Each charge's spin was chosen at a k-point that splits degenerate levels, and in PBEsol unless another came close there, so a higher one may be the true one. Only its likeliest places were calculated, so a lower one may have been missed. Only the nearest neighbours are listed, so longer bonds may be left out.", "The remaining notes are on the crystal's structure and ground state.", "Dy is calculated as trivalent, with its 4f electrons held in the core, so their moment and levels are left out. Its PAW file is pslibrary's, regenerated with an added f projector that was set by agreement with VASP.", "The gap in r²SCAN is usually too narrow, but the 4f levels that are left out, above all Pr's and Tb's, can really lie inside a wide gap, and make the real one narrower still."], "caution": "Some of these results are doubtful; see the notes after them.", "structure": {"cell": {"a": 10.598}, "sites": [["Dy", "8a", 0, 0, 0], ["Dy", "24d", 0.2825, 0, 0.25], ["O", "48e", 0.0986, 0.141, 0.6295]], "relaxed_in": "r²SCAN", "starting_structure": "a calculated one from the Materials Project"}, "values": {"host_band_gap_eV": 5.48, "stable_charges": [3, 2, 1, 0, -1], "transition_levels": [{"charges": "+3/+2", "above_valence_band_eV": 4.22, "below_conduction_band_eV": 1.26}, {"charges": "+2/+1", "above_valence_band_eV": 4.69, "below_conduction_band_eV": 0.79}, {"charges": "+1/0", "above_valence_band_eV": 4.75, "below_conduction_band_eV": 0.73}, {"charges": "0/-1", "above_valence_band_eV": 5.03, "below_conduction_band_eV": 0.46}], "capture_of_a_carrier": {"charge_before": 2, "captures": "hole", "zero_phonon_line_eV": 4.22, "relaxation_energy_eV": 1.05, "mean_phonon_energy_meV": 49, "huang_rhys_factor": 21.4, "classical_barrier_to_nonradiative_capture_eV": 2.39, "emission_peak_if_radiative_eV": 3.17, "emission_width_at_300_K_eV": 0.62}}, "ground_state": {"method": "r²SCAN", "program": "our DFT code", "energy_above_hull_meV_per_atom": 0, "magnetic_order_without_4f_moments": "none"}, "notes_on_the_results": {"notes": ["Charges from +3 to −1 were calculated, in a supercell of 80 atoms whose images lie 10.6 Å apart. There, at one mean-value k-point, away from Γ, VASP relaxed 15 defect structures with PBEsol, and then, with r²SCAN, the best at each charge that the defect held. A relaxation stops, often at its first step in the second functional, once it is predicted to gain under 4 meV more in the first or 8 meV in the second, and that gain is counted. One that runs out of steps may have up to 50 meV left. The size correction (after Kumagai and Oba) uses a static permittivity of 12.8.", "VASP then relaxed the perfect cell and six of the defect's structures in HSE06, on the same lattice. The perfect cell's atoms moved by up to 0.01 Å, which gained 0.01 eV, and the defect's structures were given the same moves beforehand. The valence-band top is the perfect cell's highest level, moved by r²SCAN's step from its k-point to the true top, and the gap of 5.5 eV is HSE06's by our DFT code. The 4f electrons of Dy are held in the core, so any band edge, level or trapping that they would bring is left out.", "With r²SCAN, VASP also relaxed the states that are stable or nearly so in a larger supercell, of 160 atoms whose images lie 15.0 Å apart, and corrected them likewise. That changed their energies by +0.02 eV at +3, −0.04 eV at +2, +0.09 eV at +1, +0.01 eV at 0 and −0.05 eV at −1. HSE06 wasn't run in that cell, and its energies at those charges are given the same changes.", "As the Fermi level rises through the gap, the defect's charge goes from +3 to +2, then +1, then 0, then −1. (+3/+2) lies 4.22 eV above the valence-band top and 1.26 eV below the conduction-band bottom. (+2/+1) lies 4.69 eV above the valence-band top and 0.79 eV below the conduction-band bottom. (+1/0) lies 4.75 eV above the valence-band top and 0.73 eV below the conduction-band bottom. (0/−1) lies 5.03 eV above the valence-band top and 0.46 eV below the conduction-band bottom.", "Counting from the valence-band top, the study from r²SCAN's energies, in the same gap, has (+3/+2) at 3.96 eV; (+2/0) unsettled at 4.77 eV; (0/−1) at 5.12 eV. That study's energy at a charge of +2 isn't plain r²SCAN's, whose self-interaction tends to spread a carrier. The trapped electron's energy is taken from its orbital, as calculated in the same structure without that carrier. Not all of that study's levels are settled.", "At a charge of +3, it has 4 O at 1.75 to 1.78 Å. At a charge of +2, with one unpaired electron and 68% of the atoms' spin on three Dy, it has 4 O at 1.74 to 1.78 Å, and 2 O atoms have moved 0.6 to 0.7 Å towards it. At a charge of +1, it has 3 O at 1.85 Å, and one Dy atom has moved 0.9 Å away from it. At a charge of 0, with one unpaired electron and 49% of the atoms' spin on one Dy, it has 3 O at 1.86 Å, and one Dy atom has moved 0.9 Å away from it. At a charge of −1, it has 2 O at 1.82 Å.", "The defect's own relaxation in HSE06 gained 0.02 eV at +3, 0.01 eV at +2, 0.01 eV at +1, 0.02 eV at 0 and 0.02 eV at −1. With self-interaction taken out, the study in r²SCAN traps an electron 1.53 eV from the conduction-band bottom, at a charge of +2. Methods can differ by half an eV or more on such a carrier, even on one structure.", "At a charge of +2 the defect can capture a hole from the valence-band top, which frees 4.22 eV. The atoms then move, by 3.4 amu^½ Å in mass-weighted distance, and give 1.05 eV to phonons, so the emission peaks at 3.17 eV. Of that relaxation, 0.24 eV is the correction for the cell's size, mostly for the ions' polarisation beyond it. The motion and its forces are only those within the cell. By the forces that set off that motion, the phonons' mean energy is 49 meV, and so the Huang–Rhys factor is 21. That makes the band 0.53 eV wide at half its height in the cold, and 0.62 eV at 300 K. The two states' parabolas cross 2.4 eV up, which is the classical barrier to capture without light. Any error in HSE06's gap passes into these energies. Stiff modes rule the phonons' mean energy, so the Huang–Rhys factor is a lower bound. In our one test, HSE06 put the emission of C in GaN 0.6 eV too low.", "The charge +1 is stable by only 0.03 eV, which is within this method's error, so it may not be stable at all. HSE06 often makes so wide a gap too narrow, by a few tenths of an eV or, in the widest, by over 2 eV, so levels may lie further from one edge or both than is given, and one just inside the true gap may be missed.", "The functionals r²SCAN and HSE06 agree that this defect can turn positive (a donor level), but not on whether it can also turn negative (an acceptor level): in r²SCAN it is stable at a charge of +3 and +2; in HSE06 at +3, +2, +1, 0 and −1. A level counts here however deep it is, and needn't dope the crystal. In r²SCAN a state at a disputed charge isn't counted, so that difference may not be real. Further charges may be stable in r²SCAN. The defect has no settled list of charges in DD-RSH-CAM. Of the levels that can be compared, (0/−1) differs most: HSE06 and DD-RSH-CAM put it 92% and 87% of the way up their gaps, and differ by 5% of the gap. Levels that aren't settled in r²SCAN or DD-RSH-CAM are left out of this comparison, and the functionals may differ more on those. These results aren't independent: each hybrid starts from r²SCAN's structures and spins and tries no other charge, and r²SCAN takes HSE06's band edges.", "Across a series of dopants between the atoms in this crystal, r²SCAN, HSE06 and DD-RSH-CAM mostly agree on the trend of the levels that all three give as values. Among 8 dopants, 32 pairs of those levels have the same charges and lie at least 5% of the gap apart in some functional, and all three put 27 of these pairs in the same order. That leaves out any level that one of them doesn't settle, on which they may agree less. On whether a dopant can turn positive, negative, both or neither anywhere in the gap, they agree for 7 of the 7 whose stable charges all three give.", "The remaining notes are on the crystal's structure and ground state.", "Only estimates put some other structures of this formula higher, so one may still be lower. They rest partly on a stored DFT result in VASP's r²SCAN+rVV10, shifted by a fit to the scale of our DFT code's r²SCAN, and partly on a structure that a learned potential relaxed, and DFT didn't."]}, "run_times": {"this_property": ["Our DFT code, r²SCAN single point (40 atoms, 3×3×3 k-mesh): 10 s on 4 vCPUs (AMD EPYC).", "Our DFT code, HSE06 single point with band energies (40 atoms, 2×2×2 k-mesh, bands at 2 k-points): 2.6 min on 16 vCPUs (AMD EPYC).", "Our DFT code, r²SCAN single point with band energies (40 atoms, 32 k-points, bands at 4 k-points): 18 s on 4 vCPUs (AMD EPYC).", "Our DFT code, r²SCAN DFPT Γ-point phonons, permittivity and Born charges with their ground state (40 atoms, 3×3×3 k-mesh): 9.3 min on 16 vCPUs (AMD EPYC).", "pydefect, finite-size charge corrections, 34 runs: 1 to 7 s each on 4 vCPUs (AMD EPYC), summing to 86 s.", "Its runs, timed or not, include those on the perfect crystal, and the semilocal search for the defect's structures."]}}